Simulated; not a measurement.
{"formula": "Nb6Zn6N", "space_group": "Fd-3m", "property": "orbital make-up of the electronic states", "method": {"name": "r²SCAN, with Löwdin's projections of the states", "program": "our DFT code", "known_error": "In our tests on 61 crystals, our DFT code and VASP agreed within 0.05 eV on a centre and 1 point on a share nine times in ten, but another choice of orbitals often changes a share by 10 to 60% of itself, and typically moves a centre by 0.1 eV, or by 0.3 for an early metal's d and 0.7 for a metal's p."}, "notes": ["Our DFT code projects the states on free atoms' orbitals, made orthogonal by Löwdin's method, and our own script averages over energy, so counts and shares are approximate.", "A shell's centre is the mean energy of the middle 80% of its filled states, over all its element's atoms, and its marks are the means around their 10% and 90% points. Its count includes its share of the bonds, so a formally empty shell has one too.", "What a shell has below the lowest energy that is counted, as in the 2s bands of N, O and F, is left out, so its count can be short.", "In our tests against measurement (in arXiv:1505.05245 and arXiv:2007.11150), r²SCAN put the d states of Zn and Cd 1.6 to 3.2 eV too high.", "Energies are from the Fermi level, and states are counted down to −12 eV, or −17 for Zn 3d. A shell may have gaps between its marks, so its centre is a mean and needn't be a level. Weight in a distant band can pull a mark far out, and the centre too.", "Densities of states are of both spins, and are converged to about 5%, except beside narrow peaks and in dips. Those at the Fermi level are averaged over about 0.1 eV, so beside a steep edge they take in its tail.", "The rest of the states lies in shells that aren't named, such as most elements' outer s, or in no orbital, as between the atoms. Most metals' empty p shells aren't projected on, so their neighbours' counts and shares take in part of that weight."], "structure": {"origin_choice": 2, "cell": {"a": 11.49}, "sites": [["Nb", "48f", 0.4348, 0.125, 0.125], ["Zn", "16c", 0, 0, 0], ["Zn", "32e", 0.2073, 0.2073, 0.2073], ["N", "8b", 0.375, 0.375, 0.375]], "relaxed_in": "r²SCAN", "starting_structure": "a guess, made by putting other elements into another crystal's structure, and relaxing or resizing it with learned potentials"}, "values": {"filled_shells": {"Nb 4d": {"electrons_per_atom": 4.4, "centre_eV": -2.17, "lower_mark_eV": -5.6, "upper_mark_eV": -0.7}, "Zn 3d": {"electrons_per_atom": 9.9, "centre_eV": -7.64, "lower_mark_eV": -8.3, "upper_mark_eV": -7.0}, "N 2p": {"electrons_per_atom": 4.0, "centre_eV": -5.79, "lower_mark_eV": -6.6, "upper_mark_eV": -3.8}}, "states_at_the_fermi_level_per_eV_per_atom": 0.37, "mean_states_per_eV_per_atom_in_ranges_from_the_fermi_level": {"−1.5 to 0 eV": 0.65, "−0.3 to 0 eV": 0.26, "0 to 0.3 eV": 0.43, "0 to 1.5 eV": 0.46}, "shares_at_the_fermi_level_percent": {"Nb 4d": 77, "Zn 3d": 1, "N 2p": 1, "the rest": 21}, "states_at_the_fermi_level_per_eV_per_atom_of_its_element": {"Nb 4d": 0.61, "Zn 3d": 0.012, "N 2p": 0.037}}, "ground_state": {"method": "r²SCAN", "program": "our DFT code", "energy_above_hull_meV_per_atom": 0, "magnetic_order": "none"}, "notes_on_the_results": {"notes": ["Within 1.5 eV of the Fermi level the density of states, per eV and atom and averaged over about 0.1 eV, is highest (1.13) at −1.20 eV. It stays above half of that from −2.28 to −0.53 eV, which reaches beyond those 1.5 eV. Within 1.5 eV of the Fermi level it is lowest (0.092) at −0.25 eV."]}, "run_times": {"this_property": ["Our DFT code, r²SCAN single point with density of states (26 atoms, 6×6×6 k-mesh, 10×10×10 k-mesh for the density of states): 21 s on 16 vCPUs (AMD EPYC)."]}}